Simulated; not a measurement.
{"formula": "FeInF3", "space_group": "I4/mcm", "property": "band gap", "method": {"name": "HSE06, without phonons or spin–orbit coupling", "program": "dft", "known_error": "In our tests on 44 magnetic insulators of 3d metals, HSE06 missed the measured gap, mostly an edge of absorption, by 0.7 eV on average, and was usually too wide."}, "notes": ["Excitations within a partly filled d shell can absorb light far below this gap.", "HSE06 with spin–orbit coupling isn't set up here for magnets.", "Spin–orbit coupling, which is left out, may change this gap.", "Coordinates of k are in the reciprocal axes of the conventional cell.", "The remaining notes are on the crystal's structure and ground state.", "r²SCAN+U can choose the wrong magnetic order, or give one to a crystal that really has none.", "With a U, an order of the d orbitals can distort a crystal far more than it really does."], "values": {"band_gap_eV": 2.82, "gap_type": "indirect", "valence_top_at": "zone-boundary point k = (0, 0, 1)", "conduction_bottom_at": "zone-boundary point k = (0.5, 0.5, 0)", "least_direct_gap_eV": 2.85, "least_direct_gap_at": "zone-boundary point k = (0.5, 0.5, 0)", "band_gap_with_spin_orbit_eV": null, "sizes_of_the_largest_moments_within_atomic_spheres_μB": {"Fe": 3.45}}, "structure": {"cell": {"a": 5.867, "c": 8.506}, "sites": [["Fe", "4d", 0, 0.5, 0], ["In", "4a", 0, 0, 0.25], ["F", "4b", 0, 0.5, 0.25], ["F", "8h", 0.2417, 0.7417, 0]], "relaxed_in": "r²SCAN+U (U = 2.5 eV on Fe)", "starting_structure": "a calculated one from the Open Quantum Materials Database"}, "ground_state": {"method": "r²SCAN+U", "program": "dft", "energy_above_hull_meV_per_atom": 70, "band_gap_eV": 2.3, "magnetic_order": "antiferromagnetic"}, "notes_on_the_results": {"notes": ["The remaining notes are on the crystal's structure and ground state.", "The crystal's relaxation began in space group Fmmm with 10 atoms in the primitive cell, and ended within 0.03 Å of the higher symmetry of space group I4/mcm."]}, "run_times": {"this_property": ["HSE06 single point with band energies (10 atoms, 48 k-points, bands at 3 k-points, spin-polarised): 27 s on 16 vCPUs (AMD EPYC)."]}}